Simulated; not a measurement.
{"formula": "Rb2NaPaTe4", "space_group": "P2/m", "property": "effective masses", "method": {"name": "r²SCAN+rVV10 without spin–orbit coupling or phonons, as the bare bands' conductivity masses, averaged over each edge's carriers at 300 K", "program": "The DFT code and BoltzTraP2 26.3.1"}, "notes": ["A carrier's mass is the harmonic mean over directions.", "The distance to the next band is the least at one k-point, among the states within 0.1 eV of the edge.", "Values are capped at 50 mₑ. A heavier mass is only rough, and the interpolation's noise can make it far too light.", "In reality an actinide's 5f bands are much changed by spin–orbit coupling and by correlation, which are left out, so the figures for any edge that is made of them are only a rough guide.", "Coordinates of k are in the reciprocal axes of the conventional cell.", "The remaining notes are on the crystal's structure and ground state.", "Few compounds of Pa have been made, so a missing competing phase is likelier than usual.", "Without spin–orbit coupling, a narrow gap in r²SCAN+rVV10 of a compound of Sb, Te, Hg or Tl can be too wide as well as too narrow.", "With spin–orbit coupling a gap in r²SCAN+rVV10 is usually too narrow, so it needn't be nearer the real one than the gap without."], "caution": "Some of these results are doubtful; see the notes after them.", "structure": {"cell": {"a": 7.904, "b": 4.607, "c": 8.699, "beta": 107.23}, "sites": [["Rb", "1a", 0, 0, 0], ["Rb", "1e", 0.5, 0.5, 0], ["Na", "1f", 0, 0.5, 0.5], ["Pa", "1g", 0.5, 0, 0.5], ["Te", "2m", 0.2601, 0, 0.7005], ["Te", "2n", 0.2829, 0.5, 0.302]], "relaxed_in": "r²SCAN+rVV10", "starting_structure": "a calculated one from the Alexandria database"}, "values": {"electron_mass_mₑ": 8.9, "electron_masses_by_direction_mₑ": {"along b": 3.1, "at 3° from [101]": "over 50", "at 2° from [10−1]": "over 50"}, "electron_density_of_states_mass_mₑ": 17, "effective_density_of_conduction_states_at_300_K_per_cm3": 1.7e+21, "conduction_bottom_at": "zone-boundary point k = (0.5, 0.5, 0)", "distance_to_the_next_conduction_band_eV": 0.0, "hole_mass_mₑ": 2.1, "hole_masses_by_direction_mₑ": {"normal to the ab plane": 1.4, "along b": 2.1, "along a": 3.8}, "hole_density_of_states_mass_mₑ": 3.2, "effective_density_of_valence_states_at_300_K_per_cm3": 1.5e+20, "valence_top_at": "near k = (0.29, 0, −0.41)", "distance_to_the_next_valence_band_eV": 0.07}, "ground_state": {"method": "r²SCAN+rVV10", "program": "dft", "energy_above_hull_meV_per_atom": 6, "magnetic_order": "none"}, "notes_on_the_results": {"notes": ["Electrons, whose edge lies at the zone-boundary point k = (0.5, 0.5, 0): 3.09 mₑ along b, 100 at 3° from [101] and 530 at 2° from [10−1], with a harmonic mean of 8.94. Their density-of-states mass, with all bands and valleys, is 16.8 mₑ. At the edge's own wavevector, the next band lies 0.01 eV higher. Among the states within 0.1 eV of the edge, that vertical distance falls to zero."], "on_the_method": {"known_error": "We have no test on bands as narrow as its electrons', whose masses depend strongly on the functional, and whose real carriers often hop as small polarons."}}, "run_times": {"this_property": ["r²SCAN+rVV10 single point with band energies, 5 runs (8 atoms, 80 k-points): from 10 s (bands at 52 k-points) to 13 s (bands at 320 k-points) on 16 vCPUs, summing to 60 s.", "r²SCAN+rVV10 single point with band energies (8 atoms, 80 k-points, bands at 2 k-points): 11 s on 4 vCPUs (AMD EPYC).", "BoltzTraP2, band interpolation and Boltzmann transport (8 atoms, 9 bands, 563 irreducible k-points): 5 s on 4 vCPUs (AMD EPYC).", "Together these used 17 vCPU-minutes."]}}